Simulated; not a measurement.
{"series": "H2* → 2 H* on Al₃Ta(110)", "what_changes": "the layer that covers the face", "about": "These values are gathered from the members' own records, and the series may have further members that aren't given here. A pair of members is compared in the methods that have both. The methods disagree on it if two put it in opposite orders, each by more than any stated margin, and it's otherwise too close to tell if one is within that margin. Signs are counted likewise. A percentage is null where the mean size is within the margin. Agreement between methods doesn't show that they're right.", "quantities": [{"quantity": "the top above the free molecule, in eV", "methods_and_checks": ["Plane-wave PAW DFT. rev-vdW-DF2 made the structures and vibrations, from starts that learned potentials proposed, and r²SCAN+rVV10, optB88-vdW and RPBE are single points on those structures. optB88-vdW is close kin to rev-vdW-DF2, so their agreement shows little. RPBE has no dispersion, so it binds large fragments too weakly, to the slab and to each other. A star marks what is adsorbed. Energies are electronic, with no zero-point energy unless they say so. PET-MAD ran with D3 dispersion. A covered cell keeps its whole layer, and no barrier to getting through that is counted. Against 15 barriers of small molecules on Ru, Rh, Ir and NiAl, derived from measurements (three are those of functionals that match molecular beams, one of them RPBE), the mean absolute error was 0.41 eV (46% of the mean size) in rev-vdW-DF2, 0.50 (55%) in r²SCAN+rVV10, 0.35 (39%) in optB88-vdW and 0.16 (18%) in RPBE. On average rev-vdW-DF2 put the 7 from the gas 0.56 eV (77%) too low, the 5 splittings on the surface 0.29 eV (31%) too low and the 3 recombinations 0.28 eV (22%) too high. In rev-vdW-DF2, 29 differences between them of over 0.2 eV (0.87 on average) were 58% off, and 86% had the right sign. So rev-vdW-DF2 missed our pass mark (0.2 eV and 25%, with differences under 50% off and 85% right in sign). RPBE met it. Trends between faces are barely tested. No measured case had a halogen, a precursor or a large ligand, or was on Mo or a silicide. That check is of clean faces. Among spectators only two values were checked, water's binding among O on Ru and CO's barrier to burning among O on Rh (with 0.44 of a layer, against the measured 0.5), and the mean absolute error was 0.18 eV (20% of the mean size) in rev-vdW-DF2, 0.33 (37%) in r²SCAN+rVV10, 0.18 (21%) in optB88-vdW and 0.27 (30%) in RPBE. These are too few for a pass."], "members": [{"member": "none", "rev-vdW-DF2": 0.94, "r²SCAN+rVV10": 0.95, "optB88-vdW": 0.96, "RPBE": 1.09}, {"member": "I*, 4 in the cell, or 2.9 a nm²", "note": "The saddle's mode hardly changes the reacting H–H distance, so it's mainly another motion, such as a turn, a slide or an approach to the slab.", "rev-vdW-DF2": 0.65, "r²SCAN+rVV10": 0.68, "optB88-vdW": 0.66, "RPBE": 0.85}, {"member": "N(CH3)2*, 5 in the cell, or 3.6 a nm²", "note": "The saddle's mode hardly changes the reacting H–H distance, so it's mainly another motion, such as a turn, a slide or an approach to the slab.", "rev-vdW-DF2": 0.83, "r²SCAN+rVV10": 0.82, "optB88-vdW": 0.83, "RPBE": 1.07}, {"member": "I*, 9 in the cell, or 6.5 a nm²", "note": "The saddle's mode hardly changes the reacting H–H distance, so it's mainly another motion, such as a turn, a slide or an approach to the slab. Its own record lists doubts. ", "rev-vdW-DF2": 0.76, "r²SCAN+rVV10": 0.82, "optB88-vdW": 0.75, "RPBE": 0.98}, {"member": "CH3*, 12 in the cell, or 8.6 a nm²", "note": "The saddle's mode hardly changes the reacting H–H distance, so it's mainly another motion, such as a turn, a slide or an approach to the slab. Its own record lists doubts. ", "rev-vdW-DF2": 0.63, "r²SCAN+rVV10": 0.65, "optB88-vdW": 0.58, "RPBE": 0.88}, {"member": "Cl*, 12 in the cell, or 8.6 a nm²", "note": "The saddle's mode hardly changes the reacting H–H distance, so it's mainly another motion, such as a turn, a slide or an approach to the slab. Its own record lists doubts. ", "rev-vdW-DF2": 0.72, "r²SCAN+rVV10": 0.7, "optB88-vdW": 0.74, "RPBE": 0.98}, {"member": "Ta*, 22 in the cell, or 15.8 a nm²", "note": "Its own record lists doubts.", "rev-vdW-DF2": -0.37, "r²SCAN+rVV10": -0.48, "optB88-vdW": -0.34, "RPBE": -0.17}, {"member": "Al*, 24 in the cell, or 17.2 a nm²", "note": "Its own record lists doubts.", "rev-vdW-DF2": 1.1, "r²SCAN+rVV10": 1.15, "optB88-vdW": 1.11, "RPBE": 1.32}, {"member": "H*, 30 in the cell, or 21.5 a nm²", "note": "Its own record lists doubts. ", "r²SCAN+rVV10": 1.28, "optB88-vdW": 1.28, "RPBE": 1.51}]}]}